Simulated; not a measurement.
{"formula": "MnGeF6", "space_group": "R-3", "property": "Bader charges", "method": {"name": "r²SCAN+U (U = 1.7 eV on Mn), with Bader's analysis of the density", "program": "our DFT code", "known_error": "In our tests on over 100 crystals, our DFT code's and VASP's mean charges of an element differed by 0.01 e in the median, and by about 0.3 e at most, in perchlorates, where our DFT code's match a calculation with all the electrons."}, "notes": ["A Bader charge is not an oxidation state: in a salt it's usually smaller, and in an alloy it also counts how the atoms share the space.", "Our own script averages the atoms' charges, and gives any maximum of the density on a bond between two like atoms of a non-metal or metalloid to those atoms.", "The remaining notes are on the crystal's structure and ground state.", "In our tests on five chlorides and bromides, the gap in r²SCAN with a U was up to 1.5 eV too narrow. We have tested no fluoride, whose gap may be several eV too narrow.", "r²SCAN+U can choose the wrong magnetic order, or give one to a crystal that really has none."], "values": {"mean_charges_e": {"Mn": 1.71, "Ge": 2.82, "F": -0.76}, "mean_basin_volumes_Å3": {"Mn": 10.0, "Ge": 5.4, "F": 14.4}}, "structure": {"cell": {"a": 5.083, "c": 13.656}, "sites": [["Mn", "3a", 0, 0, 0], ["Ge", "3b", 0, 0, 0.5], ["F", "18f", 0.0312, 0.3927, 0.243]], "relaxed_in": "r²SCAN+U (U = 1.7 eV on Mn)", "starting_structure": "a calculated one from the Alexandria database"}, "ground_state": {"method": "r²SCAN+U", "program": "our DFT code", "energy_above_hull_meV_per_atom": 0, "magnetic_order": "antiferromagnetic"}, "run_times": {"this_property": ["Our DFT code, r²SCAN+U single point with Bader charges (16 atoms, 216 k-points, spin-polarised): 29 s on 16 vCPUs (AMD EPYC)."]}}